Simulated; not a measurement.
{"formula": "CaAgAlF6", "space_group": "P-31c", "property": "infrared spectrum", "method": {"name": "r²SCAN, from the harmonic vibrations at Γ and the Born charges", "program": "dft", "known_error": "In our tests of r²SCAN on 200 measured infrared and Raman lines of 41 crystals, half of the frequencies were within 1.6% and nine in ten within 7%, soft ones worst, but no intensity was compared with a measurement."}, "notes": ["By symmetry, the optical modes are 3A1g + 8Eg, seen in Raman spectra alone; 5A2u + 9Eu, seen in infrared spectra alone; and 4A1u + 5A2g, seen in neither.", "Only a few kinds of bond are examined in naming a mode's motion, so it may also stretch others.", "The lines are at their harmonic, transverse frequencies. Stability away from Γ wasn't calculated. Intensities are areas, averaged over directions and for a mole of the formula as it's written. A relative one has the largest as 100, and is null where symmetry forbids the line. Brackets give the direction of the field that is absorbed. Only the main shares of the kinetic energy are given.", "The remaining notes are on the crystal's structure and ground state.", "r²SCAN puts Cu's and Ag's filled d levels too high, so such a compound's gap is typically 1 to 2 eV too narrow, and can close."], "caution": "Some of these results are doubtful; see the notes after them.", "values": {"infrared_active_lines": 14, "strongest_line_cm-1": 573, "its_intensity_km_per_mol": 886, "total_intensity_km_per_mol": 2533, "highest_polar_longitudinal_frequency_cm-1": 663, "lines": [{"frequency_cm-1": 16, "symmetry": "A2u (∥ c)", "relative_intensity": 6, "raman_active": false, "kinetic_energy": "F 61%, Ag 26%"}, {"frequency_cm-1": 60, "symmetry": "Eg", "relative_intensity": null, "raman_active": true, "kinetic_energy": "F 63%, Ca 23%", "motion": "shifts AlF₆ groups"}, {"frequency_cm-1": 76, "symmetry": "A2g", "relative_intensity": null, "raman_active": false, "kinetic_energy": "Ca 63%, F 36%"}, {"frequency_cm-1": 77, "symmetry": "Eu (⊥ c)", "relative_intensity": 0, "raman_active": false, "kinetic_energy": "Ag 85%"}, {"frequency_cm-1": 84, "symmetry": "A1u", "relative_intensity": null, "raman_active": false, "kinetic_energy": "Ag 99%"}, {"frequency_cm-1": 106, "symmetry": "A2g", "relative_intensity": null, "raman_active": false, "kinetic_energy": "F 73%, Al 18%"}, {"frequency_cm-1": 106, "symmetry": "Eu (⊥ c)", "relative_intensity": 7, "raman_active": false, "kinetic_energy": "Ag 51%, F 43%"}, {"frequency_cm-1": 108, "symmetry": "A2u (∥ c)", "relative_intensity": 0, "raman_active": false, "kinetic_energy": "Ca 50%, Ag 34%, F 16%"}, {"frequency_cm-1": 118, "symmetry": "Eu (⊥ c)", "relative_intensity": 0, "raman_active": false, "kinetic_energy": "F 65%, Ag 25%"}, {"frequency_cm-1": 141, "symmetry": "Eg", "relative_intensity": null, "raman_active": true, "kinetic_energy": "F 98%", "motion": "turns AlF₆ groups"}, {"frequency_cm-1": 223, "symmetry": "A2u (∥ c)", "relative_intensity": 7, "raman_active": false, "kinetic_energy": "F 63%, Ca 22%"}, {"frequency_cm-1": 235, "symmetry": "A1u", "relative_intensity": null, "raman_active": false, "kinetic_energy": "F 100%", "motion": "bends AlF₆ groups"}, {"frequency_cm-1": 238, "symmetry": "Eu (⊥ c)", "relative_intensity": 10, "raman_active": false, "kinetic_energy": "F 85%", "motion": "bends AlF₆ groups"}, {"frequency_cm-1": 244, "symmetry": "A2g", "relative_intensity": null, "raman_active": false, "kinetic_energy": "F 66%, Al 21%"}, {"frequency_cm-1": 251, "symmetry": "Eg", "relative_intensity": null, "raman_active": true, "kinetic_energy": "F 92%", "motion": "bends AlF₆ groups"}, {"frequency_cm-1": 258, "symmetry": "A1g", "relative_intensity": null, "raman_active": true, "kinetic_energy": "F 100%", "motion": "bends AlF₆ groups"}, {"frequency_cm-1": 275, "symmetry": "Eg", "relative_intensity": null, "raman_active": true, "kinetic_energy": "F 57%, Ca 43%"}, {"frequency_cm-1": 287, "symmetry": "Eu (⊥ c)", "relative_intensity": 43, "raman_active": false, "kinetic_energy": "F 59%, Ca 39%"}, {"frequency_cm-1": 354, "symmetry": "Eu (⊥ c)", "relative_intensity": 6, "raman_active": false, "kinetic_energy": "F 75%, Ca 18%", "motion": "bends AlF₆ groups"}, {"frequency_cm-1": 355, "symmetry": "Eg", "relative_intensity": null, "raman_active": true, "kinetic_energy": "F 76%, Ca 20%"}, {"frequency_cm-1": 372, "symmetry": "Eg", "relative_intensity": null, "raman_active": true, "kinetic_energy": "F 94%", "motion": "stretches Al–F antisymmetrically"}, {"frequency_cm-1": 374, "symmetry": "Eu (⊥ c)", "relative_intensity": 3, "raman_active": false, "kinetic_energy": "F 98%", "motion": "stretches Al–F antisymmetrically"}, {"frequency_cm-1": 388, "symmetry": "A2u (∥ c)", "relative_intensity": 14, "raman_active": false, "kinetic_energy": "F 80%", "motion": "bends AlF₆ groups"}, {"frequency_cm-1": 390, "symmetry": "A1g", "relative_intensity": null, "raman_active": true, "kinetic_energy": "F 100%", "motion": "bends AlF₆ groups"}, {"frequency_cm-1": 394, "symmetry": "A1u", "relative_intensity": null, "raman_active": false, "kinetic_energy": "F 100%", "motion": "bends AlF₆ groups"}, {"frequency_cm-1": 406, "symmetry": "A2g", "relative_intensity": null, "raman_active": false, "kinetic_energy": "F 87%", "motion": "bends AlF₆ groups"}, {"frequency_cm-1": 407, "symmetry": "Eg", "relative_intensity": null, "raman_active": true, "kinetic_energy": "F 84%", "motion": "bends AlF₆ groups"}, {"frequency_cm-1": 417, "symmetry": "Eu (⊥ c)", "relative_intensity": 36, "raman_active": false, "kinetic_energy": "F 82%, Al 16%", "motion": "bends AlF₆ groups"}, {"frequency_cm-1": 534, "symmetry": "A1u", "relative_intensity": null, "raman_active": false, "kinetic_energy": "F 100%", "motion": "stretches Al–F symmetrically"}, {"frequency_cm-1": 537, "symmetry": "A1g", "relative_intensity": null, "raman_active": true, "kinetic_energy": "F 100%", "motion": "stretches Al–F symmetrically"}, {"frequency_cm-1": 544, "symmetry": "A2u (∥ c)", "relative_intensity": 53, "raman_active": false, "kinetic_energy": "Al 60%, F 40%", "motion": "stretches Al–F antisymmetrically"}, {"frequency_cm-1": 572, "symmetry": "Eg", "relative_intensity": null, "raman_active": true, "kinetic_energy": "Al 63%, F 36%", "motion": "stretches Al–F antisymmetrically"}, {"frequency_cm-1": 573, "symmetry": "Eu (⊥ c)", "relative_intensity": 100, "raman_active": false, "kinetic_energy": "Al 61%, F 39%", "motion": "stretches Al–F antisymmetrically"}, {"frequency_cm-1": 636, "symmetry": "A2g", "relative_intensity": null, "raman_active": false, "kinetic_energy": "Al 58%, F 39%", "motion": "stretches Al–F antisymmetrically"}]}, "structure": {"cell": {"a": 5.589, "c": 9.226}, "sites": [["Ag", "2b", 0, 0, 0], ["Ca", "2c", "1/3", "2/3", 0.25], ["Al", "2d", "2/3", "1/3", 0.25], ["F", "12i", 0.0593, 0.4028, 0.6401]], "relaxed_in": "r²SCAN", "starting_structure": "a calculated one from the Alexandria database"}, "ground_state": {"method": "r²SCAN", "program": "dft", "energy_above_hull_meV_per_atom": 61, "magnetic_order": "none"}, "notes_on_the_results": {"notes": ["The Born charges, as means over directions and each element's atoms, are 1.33 for Ag, 2.35 for Ca, 2.88 for Al and −1.09 for F. A line's dipole needn't follow from the mean Born charges, since their principal values run from −1.39 to −0.73 for F.", "The polar mode at 16 cm⁻¹ is so soft that a small error in the forces would move it far.", "The lowest vibration at Γ, at 16 cm⁻¹, is too near zero to tell whether the crystal would distort."]}, "run_times": {"this_property": ["r²SCAN DFPT Γ-point phonons, permittivity and Born charges with their ground state (18 atoms, 48 k-points, further k-points of its own for the field's response): 37 s on 16 vCPUs (AMD EPYC)."]}}